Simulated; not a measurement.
{"formula": "CaScAlSiO6", "space_group": "P2_1/c", "property": "refractive index and optical absorption", "method": {"name": "r²SCAN by independent particles, moved to HSE06's gap, without excitons, local fields, phonons or spin–orbit coupling", "program": "dft", "known_error": "In our tests on 54 crystals with direct gaps over 1.2 eV, it missed the refractive index measured below the gap by 3% on average, while Abbe numbers were about a quarter too high, and absorption near the edge was often only half the measured."}, "notes": ["The onsets share the error of HSE06's gap. In our tests on 19 crystals other than halides to which it gave over 6 eV, HSE06 missed the measured gap, mostly an edge of absorption, by 0.65 eV on average, and was usually too narrow.", "Coordinates of k are in the reciprocal axes of the conventional cell.", "The remaining notes are on the crystal's structure and ground state.", "The gap in r²SCAN is typically 20 to 30% too narrow, by our tests."], "structure": {"cell": {"a": 5.457, "b": 8.997, "c": 9.921, "beta": 106.01}, "sites": [["Ca", "4e", 0.2492, 0.1887, 0.4976], ["Sc", "4e", 0.2593, 0.5965, 0.5013], ["Al", "4e", 0.4447, 0.5895, 0.2109], ["Si", "4e", 0.0592, 0.5939, 0.7925], ["O", "4e", 0.0177, 0.0916, 0.8792], ["O", "4e", 0.0342, 0.7457, 0.3604], ["O", "4e", 0.1334, 0.5141, 0.1487], ["O", "4e", 0.3483, 0.5271, 0.8552], ["O", "4e", 0.4645, 0.0909, 0.1066], ["O", "4e", 0.4666, 0.7447, 0.6287]], "relaxed_in": "r²SCAN", "starting_structure": "a calculated one from the Materials Project"}, "values": {"refractive_index_at_long_wavelengths": 1.72, "electronic_permittivity": 2.97, "refractive_index_at_589_nm": 1.74, "refractive_index_at_589_nm_by_polarisation": {"at 50° from a": 1.73, "at 34° from c": 1.75, "along b": 1.75}, "birefringence_at_long_wavelengths": 0.013, "birefringence_at_589_nm": 0.013, "abbe_number": 60, "onset_of_direct_absorption_at_1_per_μm_eV": 7.04, "onset_above_band_gap_eV": 0.09, "onset_of_direct_absorption_at_10_per_μm_eV": 7.39, "direct_absorption_at_589_nm_per_μm": 0, "efficiency_of_an_ideal_solar_cell_0.5_μm_thick_by_direct_absorption_percent": 0.0}, "ground_state": {"method": "r²SCAN", "program": "dft", "energy_above_hull_meV_per_atom": 11, "magnetic_order": "none"}, "notes_on_the_results": {"notes": ["Every transition is moved up by 1.38 eV, which makes the least direct gap 7.02 eV, as in HSE06. The band gap in HSE06 is 6.95 eV, and without phonons nothing is absorbed between the two.", "The transition across r²SCAN's least direct gap, at a point near k = (0.43, 0, −0.58), is weak: its Kane energy 2|p|²/m is 0.05 eV, as a mean over polarisations. The first transition at that point whose mean Kane energy is 1 eV or more lies 0.92 eV higher.", "Some polarisation reaches 1 per μm at 7.02 eV, and at 7.17 eV all of them do, a spread of 0.14 eV. The first polarisation lies perpendicular to the ab plane and the last at 4° from a, 87° apart.", "Up to 14 eV, the mean ε₂, smoothed by 0.1 eV, has a peak of 4.7 at 10.5 eV."]}, "run_times": {"this_property": ["HSE06 single point with band energies (40 atoms, 16 k-points, bands at 6 k-points): 57 s on 16 vCPUs (AMD EPYC).", "r²SCAN single point with independent-particle optics (40 atoms, 40 k-points, 282 bands, k·p interpolation between the k-points): 73 s on 16 vCPUs (AMD EPYC).", "r²SCAN single point with independent-particle optics (40 atoms, 40 k-points, 1 k-point for the optics, 116 empty bands): 26 s on 16 vCPUs (AMD EPYC).", "Together these used 42 vCPU-minutes."]}}